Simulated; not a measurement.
{"formula": "EuIn2As2", "space_group": "P6_3/mmc", "property": "a calculation that gave no result", "of": "relaxed structure and ground state", "method": {"name": "AM05", "program": "VASP 6.6.1", "in_general": "The crystal is relaxed with density functional theory in VASP, a plane-wave PAW code, using AM05, a GGA functional, with spin. DFT starts from a learned potential's guess (PET-MAD or PET-OMat) where that lies near the starting structure, and from the starting structure too where the guess goes far. A few collinear magnetic orders are tried wherever a moment survives, and the relaxation keeps the starting symmetry unless such an order lowers it. All this is at 0 K, for perfectly ordered crystals, without zero-point energy, spin–orbit coupling, a Hubbard U or long-range dispersion forces. VASP gives the energies, forces and stresses, and our own optimiser moves the atoms and the cell, with the stress corrected for the finite cutoff."}, "notes": ["Its times may leave out other runs that it had begun."], "structure": {"relaxed_in": null, "starting_structure": "a measured one from the Crystallography Open Database", "before_relaxation": {"space_group": "P6_3/mmc", "cell": {"a": 4.207, "c": 17.889}, "sites": [["Eu", "2a", 0, 0, 0], ["In", "4f", "1/3", "2/3", 0.1727], ["As", "4f", "1/3", "2/3", 0.6075]]}}, "notes_on_the_results": {"notes": ["The electrons did not reach self-consistency."]}, "run_times": {"this_calculation": ["VASP, AM05 single point, 6 runs (10 atoms, spin-polarised): from 85 s (25 k-points, light settings) to 8.9 min (400 k-points) on 16 vCPUs, summing to 32 min.", "VASP, AM05 single point, 7 runs (spin-polarised): from 6.5 min (20 atoms, 64 k-points, light settings) to 1.7 h (40 atoms, 32 k-points, light settings) on 32 vCPUs, summing to 4.6 h.", "The learned potential PET-OMat, finite-difference Hessian to precondition DFT's relaxation (10 atoms): 7 s on 4 vCPUs (Intel Xeon).", "VASP, AM05 relaxation (10 atoms, 98 k-points, spin-polarised, 6 steps): 14 min on 16 vCPUs (Intel Xeon).", "VASP, AM05 single point with band energies, with its SCF unconverged, 2 runs (10 atoms, 400 k-points, spin-polarised): 57 min to 2.3 h each on 16 vCPUs (AMD EPYC).", "VASP, check of an input that wasn't run, unfinished: 2 s on 16 vCPUs (AMD EPYC).", "Together these used 210 vCPU-hours."]}}